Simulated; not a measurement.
{"material": "amorphous SiO₂/largely crystalline HfO₂ with an oxide layer of 50% Sr and 50% Zr", "family": "dipole layers between amorphous silica and largely crystalline hafnia", "design": {"dopant": "Zr", "codopant": "Sr", "share": 50}, "added_cations_1e14_per_cm2": {"Sr": 3.63, "Zr": 3.63}, "method": "Learned potentials made this structure. NEP89 quenched the two films, and PET-MAD relaxed them, and then, with every mass set to 25 u, melted the middle of the stack at 5000 K, held it at 3200 K for 4.5 ps, cooled it to 1400 K in 9 ps and then to 100 K, and relaxed it. r²SCAN at 500 eV (PAW, Γ point, dipole correction) then relaxed it for up to 12 steps, towards 0.12 eV/Å. Atoms tagged 0 stayed where the potentials put them, and those tagged 2 moved as one body. The undoped stacks' and crystalline oxides' values were calculated beforehand in the DFT code, with the same PAW files. A threshold shift is the vacuum step of a blank, which is the same stack with a layer of HfO₂, less this stack's.", "check_against_measurements": "This method missed its check: for six elements, differences between mean shifts were 0.32 V off, where 0.25 was allowed and predicting no change gives 0.44. That supports a large change's direction, and not its size. The other quantities are unchecked. Measured with Sr alone, in other stacks: the most negative of five caps of unknown dose (Kirsch et al., Applied Physics Letters, 2008), whose shifts were 0.25 to 0.6 V in size (Sivasubramani et al., VLSI Symposium 2007). No measured shift was compared for Zr.", "limits": "There is no silicon channel, gate metal or fixed charge, and the layer was put at the interface by hand. The potentials have no explicit long-range electrostatics. PET-MAD's energies favour large dipoles more than r²SCAN's do, so it probably exaggerates differences between layers. The slab's free faces can set its gap. The melt's height is fixed by an assumed volume for each oxide, which the added thickness mostly repeats.", "note": "This is one small glass. Its step scatters from glass to glass by 0.6 to 1.2 V, depending on the layer, so only the mean of many is a prediction. A state's shares are as the DFT code divides it among the atoms, and another division would give other shares.", "zero_of_the_shifts": "The blank only adds HfO₂ to HfO₂, which should shift nothing, yet its vacuum step lies 0.26 ± 0.05 V from that of the stack with no layer, for an unknown cause. So the zero of these shifts is unsure by about that much, and those from the blank were mostly more negative than the measured ones.", "threshold_shift_of_all_cells_V": {"mean": -0.602, "standard_error": 0.078, "cells": 128, "mean_from_the_stack_with_no_layer": -0.338}, "r2SCAN": {"vacuum_step_hafnia_less_silica_eV": -0.362, "slab_gap_eV": 4.321, "highest_filled_state_shares": {"Si": 0.0, "O": 0.95, "Hf": 0.02, "Zr": 0.01, "Sr": 0.02}, "lowest_empty_state_shares": {"Si": 0.25, "O": 0.65, "Hf": 0.01, "Zr": 0.06, "Sr": 0.03}, "threshold_shift_V": -1.47, "largest_force_left_eV_per_angstrom": 0.05, "dopants": {"Sr": {"effective_coordination_number": 5.12, "oxygen_bond_angstrom": 2.533, "share_of_its_oxygens_on_Si": 0.53, "share_of_its_oxygens_on_Hf": 0.47}, "Zr": {"effective_coordination_number": 4.78, "oxygen_bond_angstrom": 2.046, "share_of_its_oxygens_on_Si": 0.44, "share_of_its_oxygens_on_Hf": 0.5}}, "Si_O_Si_bridges": 41, "oxygens_on_one_Si": 14, "O_O_bonds": 0}, "structure_from_the_learned_potentials": {"cell_angstrom": [10.5, 10.5, 29.0], "elements": "Si O O O O Si O Si O O O O O O O O Si O O O O Si Si O Si Si Si Si O O O O O O O O O Si O O O Si Si O O O Si O Si Si Si Si O O Si O O O O O O O Si Si O O Si Si O Si O O Hf O O O Hf O O Hf O Hf Hf Hf O O O Hf Hf Hf O O O O O O O O O O O Hf O Hf Hf O O O Hf Hf O Hf O Hf O O O O O Hf Hf O O O O O Hf O O O O Hf Hf O Hf O O O O O O O Hf Hf O Zr O O O Sr O O O Sr Zr O O Zr Sr O Zr Sr O O", "tags": "11111001100110100000000001110111011111111100100110011011011010110000000121211111112121121212121212212222112111111121222221222111221221112222122211111111111111111111", "positions_angstrom": [[3.776, 0.465, 11.826], [6.654, 7.211, 11.56], [10.357, 10.204, 11.744], [2.692, 9.872, 12.238], [4.107, 0.19, 10.246], [8.188, 0.898, 6.718], [1.486, 5.811, 5.069], [1.889, 2.17, 13.122], [10.478, 5.178, 11.738], [5.612, 6.841, 7.066], [10.018, 4.666, 8.328], [0.203, 8.444, 14.479], [8.864, 3.618, 13.371], [2.063, 1.444, 7.689], [9.154, 9.002, 9.956], [3.98, 1.221, 5.74], [5.26, 0.381, 6.311], [0.76, 6.857, 7.384], [5.217, 0.581, 7.912], [10.128, 4.132, 5.822], [8.543, 2.496, 7.045], [6.962, 6.324, 7.864], [1.515, 7.2, 5.978], [6.756, 0.891, 5.906], [4.861, 9.972, 9.02], [1.148, 6.142, 11.198], [10.182, 1.26, 11.207], [5.977, 0.385, 14.08], [9.312, 0.175, 5.744], [0.753, 2.162, 11.962], [7.897, 4.886, 11.32], [2.543, 6.029, 12.033], [3.102, 7.544, 6.192], [0.645, 7.716, 11.151], [5.192, 5.011, 11.437], [3.337, 2.042, 12.168], [6.316, 9.435, 9.638], [8.426, 2.057, 13.263], [1.364, 9.935, 9.716], [10.427, 1.483, 9.571], [6.504, 5.661, 9.263], [4.55, 1.733, 16.631], [1.259, 4.335, 5.783], [4.125, 8.691, 8.327], [1.534, 5.728, 9.669], [7.865, 5.227, 6.999], [2.407, 1.551, 6.059], [8.884, 6.122, 13.601], [9.012, 5.018, 12.485], [0.943, 5.465, 8.206], [9.067, 4.085, 7.077], [7.815, 9.141, 9.012], [1.854, 1.006, 14.182], [0.387, 9.993, 7.608], [0.196, 9.142, 10.543], [0.302, 2.39, 16.316], [1.448, 0.438, 5.363], [3.198, 6.153, 16.543], [4.996, 0.817, 15.344], [7.754, 7.709, 8.297], [8.686, 1.639, 11.693], [8.077, 10.421, 8.063], [6.568, 5.744, 10.912], [9.548, 1.392, 15.907], [0.643, 8.482, 5.426], [5.111, 9.277, 5.987], [0.287, 9.986, 5.985], [4.492, 8.036, 6.87], [2.027, 2.975, 5.325], [0.948, 0.635, 8.609], [1.867, 4.512, 7.286], [9.444, 1.278, 14.25], [8.522, 9.758, 22.392], [8.468, 4.527, 18.17], [4.641, 9.752, 23.879], [3.445, 4.385, 18.324], [10.399, 1.116, 19.845], [8.932, 0.977, 18.538], [1.376, 1.036, 18.342], [2.339, 6.232, 18.429], [6.072, 9.702, 20.215], [5.031, 7.899, 19.786], [0.687, 0.997, 23.489], [2.298, 9.729, 18.396], [7.407, 1.01, 22.109], [8.742, 6.362, 20.087], [8.282, 2.32, 16.355], [5.939, 1.004, 23.503], [7.641, 6.494, 18.05], [3.279, 6.243, 22.398], [0.843, 9.702, 19.886], [1.832, 9.745, 23.917], [5.64, 2.917, 16.993], [4.642, 6.246, 23.88], [3.532, 6.254, 20.229], [1.834, 6.242, 23.917], [6.154, 5.825, 16.758], [7.087, 6.258, 23.931], [1.837, 2.743, 23.916], [0.805, 4.788, 17.781], [4.692, 4.502, 21.915], [0.69, 7.995, 23.494], [4.688, 1.0, 21.917], [0.689, 4.495, 23.493], [1.704, 2.926, 17.681], [6.101, 2.919, 19.7], [4.644, 2.754, 23.872], [6.677, 9.492, 14.402], [7.606, 2.564, 18.312], [10.24, 7.959, 19.849], [8.964, 8.342, 18.306], [4.915, 0.992, 19.792], [6.0, 6.067, 19.522], [9.998, 4.592, 19.668], [9.934, 1.009, 21.906], [3.645, 2.626, 20.315], [9.939, 8.003, 21.91], [4.692, 7.994, 21.92], [9.892, 9.758, 23.863], [5.938, 4.505, 23.505], [8.525, 6.258, 22.398], [3.276, 2.73, 16.294], [7.41, 8.006, 22.112], [7.087, 2.756, 23.925], [7.084, 9.756, 23.922], [8.855, 9.712, 20.401], [4.762, 4.388, 19.873], [3.529, 9.917, 20.158], [2.161, 0.995, 22.101], [9.893, 6.253, 23.871], [8.804, 2.839, 20.218], [8.523, 2.759, 22.394], [3.278, 9.746, 22.4], [8.974, 6.829, 16.45], [7.594, 9.813, 18.867], [3.634, 8.045, 18.344], [9.936, 4.506, 21.909], [2.165, 7.993, 22.108], [7.409, 4.512, 22.114], [2.161, 4.494, 22.103], [0.782, 2.99, 19.625], [9.895, 2.754, 23.865], [5.94, 8.002, 23.507], [3.277, 2.746, 22.395], [0.819, 6.191, 19.957], [3.708, 4.44, 12.674], [2.056, 3.674, 13.612], [6.425, 8.231, 18.166], [3.53, 8.341, 14.264], [4.394, 7.931, 12.137], [1.018, 7.892, 18.08], [4.614, 4.847, 14.287], [9.549, 10.322, 16.342], [8.442, 8.365, 13.115], [4.541, 4.718, 16.311], [3.975, 0.752, 17.851], [5.12, 0.15, 12.682], [1.96, 9.46, 14.298], [4.92, 8.138, 16.126], [1.872, 9.498, 16.359], [10.267, 8.459, 16.45], [9.521, 4.63, 15.7], [6.438, 0.841, 18.309], [6.913, 1.679, 13.678]]}, "structure_after_r2SCAN": {"cell_angstrom": [10.5, 10.5, 29.0], "elements": "Si O O O O Si O Si O O O O O O O O Si O O O O Si Si O Si Si Si Si O O O O O O O O O Si O O O Si Si O O O Si O Si Si Si Si O O Si O O O O O O O Si Si O O Si Si O Si O O Hf O O O Hf O O Hf O Hf Hf Hf O O O Hf Hf Hf O O O O O O O O O O O Hf O Hf Hf O O O Hf Hf O Hf O Hf O O O O O Hf Hf O O O O O Hf O O O O Hf Hf O Hf O O O O O O O Hf Hf O Zr O O O Sr O O O Sr Zr O O Zr Sr O Zr Sr O O", "tags": "11111001100110100000000001110111011111111100100110011011011010110000000121211111112121121212121212212222112111111121222221222111221221112222122211111111111111111111", "positions_angstrom": [[3.844, 0.57, 11.8], [6.722, 7.309, 11.492], [10.343, 10.282, 11.712], [2.754, 9.985, 12.206], [4.135, 0.236, 10.223], [8.188, 0.898, 6.718], [1.486, 5.811, 5.069], [1.946, 2.276, 13.049], [10.522, 5.24, 11.687], [5.612, 6.841, 7.066], [10.018, 4.666, 8.328], [0.342, 8.609, 14.436], [8.93, 3.771, 13.353], [2.063, 1.444, 7.689], [9.152, 9.028, 9.955], [3.98, 1.221, 5.74], [5.26, 0.381, 6.311], [0.76, 6.857, 7.384], [5.217, 0.581, 7.912], [10.128, 4.132, 5.822], [8.543, 2.496, 7.045], [6.962, 6.324, 7.864], [1.515, 7.2, 5.978], [6.756, 0.891, 5.906], [4.861, 9.972, 9.02], [1.186, 6.218, 11.17], [10.207, 1.343, 11.175], [6.061, 0.557, 14.027], [9.312, 0.175, 5.744], [0.834, 2.223, 11.866], [7.934, 4.967, 11.291], [2.58, 6.151, 11.993], [3.102, 7.544, 6.192], [0.652, 7.776, 11.127], [5.22, 5.139, 11.41], [3.399, 2.148, 12.107], [6.312, 9.434, 9.63], [8.504, 2.216, 13.236], [1.381, 9.963, 9.714], [10.422, 1.505, 9.529], [6.511, 5.664, 9.251], [4.69, 1.99, 16.533], [1.259, 4.335, 5.783], [4.125, 8.691, 8.327], [1.562, 5.767, 9.647], [7.865, 5.227, 6.999], [2.407, 1.551, 6.059], [8.956, 6.28, 13.515], [9.06, 5.139, 12.436], [0.943, 5.465, 8.206], [9.067, 4.085, 7.077], [7.812, 9.141, 9.015], [1.928, 1.144, 14.135], [0.387, 9.993, 7.608], [0.19, 9.197, 10.537], [0.462, 2.633, 16.223], [1.448, 0.438, 5.363], [3.367, 6.412, 16.457], [5.076, 1.018, 15.266], [7.754, 7.709, 8.297], [8.737, 1.788, 11.663], [8.077, 10.421, 8.063], [6.61, 5.828, 10.891], [9.714, 1.624, 15.836], [0.643, 8.482, 5.426], [5.111, 9.277, 5.987], [0.287, 9.986, 5.985], [4.492, 8.036, 6.87], [2.027, 2.975, 5.325], [0.948, 0.635, 8.609], [1.867, 4.512, 7.286], [9.557, 1.444, 14.184], [8.747, 10.047, 22.296], [8.653, 4.799, 18.061], [4.867, 10.04, 23.782], [3.63, 4.646, 18.229], [10.591, 1.378, 19.75], [9.129, 1.261, 18.444], [1.557, 1.299, 18.245], [2.53, 6.494, 18.346], [6.286, 9.984, 20.125], [5.222, 8.193, 19.692], [0.913, 1.285, 23.393], [2.489, 10.004, 18.328], [7.632, 1.298, 22.012], [8.944, 6.636, 19.983], [8.446, 2.56, 16.255], [6.164, 1.293, 23.406], [7.815, 6.758, 17.975], [3.504, 6.531, 22.302], [1.052, 9.966, 19.804], [2.058, 10.033, 23.82], [5.798, 3.156, 16.867], [4.867, 6.534, 23.783], [3.738, 6.536, 20.13], [2.059, 6.53, 23.82], [6.311, 6.086, 16.673], [7.312, 6.546, 23.834], [2.062, 3.031, 23.819], [0.98, 5.058, 17.684], [4.917, 4.79, 21.818], [0.915, 8.283, 23.397], [4.913, 1.288, 21.821], [0.914, 4.783, 23.396], [1.867, 3.188, 17.583], [6.295, 3.227, 19.572], [4.87, 3.042, 23.775], [6.783, 9.685, 14.384], [7.803, 2.838, 18.215], [10.437, 8.225, 19.764], [9.15, 8.6, 18.219], [5.12, 1.283, 19.703], [6.198, 6.349, 19.432], [10.195, 4.861, 19.572], [10.16, 1.297, 21.809], [3.856, 2.909, 20.215], [10.164, 8.292, 21.813], [4.917, 8.282, 21.824], [10.117, 10.046, 23.767], [6.164, 4.793, 23.408], [8.75, 6.546, 22.301], [3.422, 2.984, 16.187], [7.635, 8.294, 22.016], [7.313, 3.044, 23.828], [7.31, 10.044, 23.825], [9.071, 10.0, 20.293], [4.957, 4.677, 19.783], [3.748, 10.186, 20.062], [2.386, 1.283, 22.005], [10.118, 6.541, 23.774], [9.003, 3.124, 20.118], [8.748, 3.047, 22.297], [3.503, 10.034, 22.303], [9.119, 7.086, 16.345], [7.788, 10.09, 18.774], [3.822, 8.315, 18.254], [10.162, 4.795, 21.812], [2.39, 8.281, 22.012], [7.634, 4.8, 22.017], [2.386, 4.782, 22.006], [0.974, 3.259, 19.522], [10.12, 3.043, 23.769], [6.166, 8.29, 23.41], [3.502, 3.034, 22.298], [1.017, 6.452, 19.878], [3.744, 4.554, 12.641], [2.073, 3.793, 13.518], [6.61, 8.505, 18.079], [3.684, 8.482, 14.195], [4.454, 7.991, 12.074], [1.205, 8.144, 18.013], [4.673, 5.022, 14.212], [9.724, 10.561, 16.291], [8.546, 8.524, 13.142], [4.705, 4.971, 16.241], [4.155, 1.028, 17.775], [5.204, 0.293, 12.636], [2.103, 9.601, 14.264], [5.079, 8.382, 16.06], [2.059, 9.721, 16.291], [10.425, 8.691, 16.412], [9.67, 4.878, 15.622], [6.632, 1.124, 18.232], [6.988, 1.852, 13.634]]}, "run_times": ["melt and quench of 2 cells with the learned potential PET-MAD, 64 runs (164 atoms): 3,184 to 4,962 s each on 4 vCPUs (AMD EPYC, Intel Xeon).", "r²SCAN relaxation, 128 runs (164 atoms): 120 to 1,260 s each on 16 vCPUs (AMD EPYC, Intel Xeon).", "HSE06 single point, 4 runs (164 atoms): 461 to 1,024 s each on 16 vCPUs (AMD EPYC, Intel Xeon)."]}